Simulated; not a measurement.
{"formula": "Ba2Sr(AsO4)2", "space_group": "R-3m", "property": "band gap", "method": {"name": "HSE06, without phonons or spin–orbit coupling, but for the values that name the coupling", "program": "dft"}, "notes": ["Coordinates of k are in the reciprocal axes of the conventional cell."], "values": {"band_gap_eV": 6.26, "gap_type": "indirect", "valence_top_at": "zone-boundary point k = (0, 0, 1.5)", "conduction_bottom_at": "Γ", "least_direct_gap_eV": 6.45, "least_direct_gap_at": "Γ", "band_gap_with_spin_orbit_eV": 6.25}, "structure": {"cell": {"a": 5.726, "c": 21.01}, "sites": [["Ba", "6c", 0, 0, 0.2045], ["Sr", "3a", 0, 0, 0], ["As", "6c", 0, 0, 0.4037], ["O", "6c", 0, 0, 0.324], ["O", "18h", 0.1615, 0.8385, 0.5695]], "relaxed_in": "r²SCAN", "starting_structure": "a calculated one, made by putting other elements into a structure from the Materials Project or the Crystallography Open Database and relaxing it with the learned potential PET-OMat"}, "ground_state": {"method": "r²SCAN", "program": "dft", "energy_above_hull_meV_per_atom": 9, "band_gap_eV": 5.15, "magnetic_order": "none"}, "notes_on_the_results": {"notes": ["The gap with spin–orbit coupling is HSE06's, less the 0.01 eV that the coupling takes from the gap in r²SCAN on this structure."], "on_the_method": {"known_error": "In our tests on 19 crystals other than halides to which it gave over 6 eV, HSE06 missed the measured gap, mostly an edge of absorption, by 0.65 eV on average, and was usually too narrow."}}, "run_times": {"this_property": ["HSE06 single point with band energies (13 atoms, 36 k-points, bands at 2 k-points): 21 s on 16 vCPUs (AMD EPYC).", "r²SCAN+SOC single point with band energies (13 atoms, 4×4×4 k-mesh, with a search for the band edges over many further k-points): 13 s on 16 vCPUs (AMD EPYC).", "Together these used 9.1 vCPU-minutes.", "Of these, the runs added for a study of the band edges with spin–orbit coupling (methods run: r²SCAN+SOC) used 3.5 vCPU-minutes.", "A calculation may also rest on runs that weren't added for it."]}}